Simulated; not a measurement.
{"formula": "CdTiSiO5", "space_group": "C2/c", "property": "refractive index and optical absorption", "method": {"name": "r²SCAN by independent particles, moved to HSE06's gap, without excitons, local fields, phonons or spin–orbit coupling", "program": "dft", "known_error": "In our tests on 54 crystals with direct gaps over 1.2 eV, it missed the refractive index measured below the gap by 3% on average, while Abbe numbers were about a quarter too high, and absorption near the edge was often only half the measured."}, "notes": ["The onsets share the error of HSE06's gap. In our tests on 35 oxides of early transition metals to which it gave over 4 eV, HSE06's gap was always wider than the measured one, mostly an edge of absorption, by 1.0 eV on average.", "The remaining notes are on the crystal's structure and ground state.", "In a wide-gap oxide of Ti, V, Nb, Ta, Mo or W, the gap in r²SCAN is typically 0 to 15% below the measured edge of absorption, by our tests."], "structure": {"cell": {"a": 6.561, "b": 8.603, "c": 7.091, "beta": 114.21}, "sites": [["Cd", "4e", 0, 0.3298, 0.25], ["Ti", "4a", 0, 0, 0], ["Si", "4e", 0, 0.6797, 0.25], ["O", "4e", 0, 0.0739, 0.25], ["O", "8f", 0.1041, 0.2118, 0.6217], ["O", "8f", 0.1848, 0.4379, 0.911]], "relaxed_in": "r²SCAN", "starting_structure": "a calculated one from the Alexandria database"}, "values": {"refractive_index_at_long_wavelengths": 2.02, "electronic_permittivity": 4.08, "refractive_index_at_589_nm": 2.08, "refractive_index_at_589_nm_by_polarisation": {"along b": 2.03, "nearly perpendicular to the bc plane": 2.03, "at 3° from c": 2.17}, "birefringence_at_long_wavelengths": 0.12, "birefringence_at_589_nm": 0.141, "abbe_number": 24, "onset_of_direct_absorption_at_1_per_μm_eV": 4.39, "onset_above_band_gap_eV": 0.2, "onset_of_direct_absorption_at_10_per_μm_eV": 4.71, "direct_absorption_at_589_nm_per_μm": 0, "efficiency_of_an_ideal_solar_cell_0.5_μm_thick_by_direct_absorption_percent": 0.0}, "ground_state": {"method": "r²SCAN", "program": "dft", "energy_above_hull_meV_per_atom": 7, "magnetic_order": "none"}, "notes_on_the_results": {"notes": ["Every transition is moved up by 1.17 eV, which makes the least direct gap 4.29 eV, as in HSE06. The band gap in HSE06 is 4.19 eV, and without phonons nothing is absorbed between the two.", "The transition across r²SCAN's least direct gap, at Γ, is weak: its Kane energy 2|p|²/m is 0.14 eV, as a mean over polarisations. The first transition at that point whose mean Kane energy is 1 eV or more lies 0.59 eV higher.", "Some polarisation reaches 1 per μm at 4.35 eV, and at 4.62 eV all of them do, a spread of 0.27 eV. The first polarisation lies at 15° from a and the last at 49° from c, 81° apart.", "Up to 11 eV, the mean ε₂, smoothed by 0.1 eV, has peaks of 6.3 at 5.4 eV and 3.6 at 8.0 eV."]}, "run_times": {"this_property": ["HSE06 single point with band energies (16 atoms, 30 k-points, bands at 4 k-points): 21 s on 16 vCPUs (Intel Xeon).", "r²SCAN single point with independent-particle optics (16 atoms, 100 k-points, 119 bands, k·p interpolation between the k-points): 2.0 min on 4 vCPUs (Intel Xeon).", "r²SCAN single point with independent-particle optics (16 atoms, 100 k-points, 1 k-point for the optics, 34 empty bands): 36 s on 4 vCPUs (Intel Xeon).", "Together these used 16 vCPU-minutes."]}}